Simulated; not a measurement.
{"formula": "C12H20CuN12Na2O18", "space_group": "P-1", "property": "Bader charges", "method": {"name": "r²SCAN+rVV10, with Bader's analysis of the density", "program": "our DFT code", "known_error": "In our tests on over 100 crystals, our DFT code's and VASP's mean charges of an element differed by 0.01 e in the median, and by about 0.3 e at most, in perchlorates, where our DFT code's match a calculation with all the electrons."}, "notes": ["Sites are numbered by element in the order of the structure's list, and are given only where an element's atoms differ by 0.05 e or more.", "A Bader charge is not an oxidation state: in a salt it's usually smaller, and in an alloy it also counts how the atoms share the space.", "Our own script averages the atoms' charges, and gives any maximum of the density on a bond between two like atoms of a non-metal or metalloid to those atoms.", "The remaining notes are on the crystal's structure and ground state.", "r²SCAN binds monovalent Cu in oxides too weakly against divalent Cu and the metal, by about 0.1 eV for each Cu atom in our test against measurement. So it makes Cu₂O unstable against CuO and Cu, though the real one is stable.", "Without a U, the gap in r²SCAN+rVV10 of a compound with moments on an open d shell can be several times too narrow.", "r²SCAN+rVV10 can choose the wrong magnetic order, or give one to a crystal that really has none."], "caution": "The crystal's structure or ground state is in some doubt; see the notes after the results.", "structure": {"cell": {"a": 6.538, "b": 10.339, "c": 10.349, "alpha": 61.78, "beta": 82.72, "gamma": 72.6}, "sites": [["Na", "2i", 0.2397, 0.4728, 0.5968], ["Cu", "1a", 0, 0, 0], ["C", "2i", 0.0526, 0.6703, 0.8022], ["C", "2i", 0.1034, 0.0859, 0.1984], ["C", "2i", 0.1012, 0.7091, 0.008], ["C", "2i", 0.3233, 0.9347, 0.6084], ["C", "2i", 0.4711, 0.2685, 0.1898], ["C", "2i", 0.4835, 0.6945, 0.6031], ["O", "2i", 0.004, 0.328, 0.6053], ["O", "2i", 0.0861, 0.5884, 0.7425], ["O", "2i", 0.1823, 0.6575, 0.1307], ["O", "2i", 0.2106, 0.9508, 0.2628], ["O", "2i", 0.2091, 0.0687, 0.5432], ["O", "2i", 0.2801, 0.0076, 0.9141], ["O", "2i", 0.3952, 0.3273, 0.0634], ["O", "2i", 0.4257, 0.2563, 0.8192], ["O", "2i", 0.4876, 0.3873, 0.4569], ["N", "2i", 0.0163, 0.1445, 0.064], ["N", "2i", 0.0647, 0.18, 0.2635], ["N", "2i", 0.1313, 0.6189, 0.9396], ["N", "2i", 0.3601, 0.8418, 0.5417], ["N", "2i", 0.4093, 0.8773, 0.7425], ["N", "2i", 0.4313, 0.3565, 0.2621], ["H", "2i", 0.0629, 0.6958, 0.2998], ["H", "2i", 0.0643, 0.2313, 0.6024], ["H", "2i", 0.1225, 0.1363, 0.3695], ["H", "2i", 0.2292, 0.5076, 0.9895], ["H", "2i", 0.3242, 0.1017, 0.8827], ["H", "2i", 0.2975, 0.8846, 0.4375], ["H", "2i", 0.3328, 0.9653, 0.8414], ["H", "2i", 0.3385, 0.4687, 0.2117], ["H", "2i", 0.4394, 0.2715, 0.9036], ["H", "2i", 0.4303, 0.7952, 0.1968]], "relaxed_in": "r²SCAN+rVV10", "starting_structure": "a measured one from the Crystallography Open Database"}, "values": {"mean_charges_e": {"Na": 0.91, "Cu": 1.19, "C": 1.99, "O": -1.26, "N": -1.34, "H": 0.59}, "charges_of_unlike_sites_e": {"C1": 2.01, "C2": 1.99, "C3": 1.99, "C4": 1.95, "C5": 1.95, "C6": 2.04, "O1": -1.25, "O2": -1.26, "O3": -1.26, "O4": -1.26, "O5": -1.26, "O6": -1.25, "O7": -1.27, "O8": -1.23, "O9": -1.28, "H1": 0.61, "H2": 0.62, "H3": 0.55, "H4": 0.54, "H5": 0.65, "H6": 0.54, "H7": 0.64, "H8": 0.54, "H9": 0.63, "H10": 0.61}, "mean_basin_volumes_Å3": {"Na": 8.5, "Cu": 11.5, "C": 3.8, "O": 17.7, "N": 12.7, "H": 2.0}}, "ground_state": {"method": "r²SCAN+rVV10", "program": "our DFT code", "energy_above_hull_meV_per_atom": 18, "magnetic_order": "ferromagnetic", "kind_of_order_is_decided_in_this_method": false}, "notes_on_the_results": {"notes": ["The remaining notes are on the crystal's structure and ground state.", "Its volume ends 6% smaller than in the measured structure from which it began. The calculation leaves out thermal and zero-point expansion.", "The magnetic order is undecided, since the lowest states are too close to rank with confidence."]}, "run_times": {"this_property": ["Our DFT code, r²SCAN+rVV10 single point with Bader charges (65 atoms, 96 k-points, spin-polarised): 2.8 min on 16 vCPUs (AMD EPYC)."]}}